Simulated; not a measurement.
{"formula": "LaAsO3", "space_group": "P2_1/c", "property": "spin–orbit splittings at the band edges", "method": {"name": "r²SCAN with spin–orbit coupling", "program": "dft", "known_error": "In our tests on 11 semiconductors with no atom heavier than tellurium, r²SCAN's split-off energies were typically 5% under the measured ones (in Carrier and Wei, arXiv:cond-mat/0403409), while its gaps are usually too narrow, and its spin splittings have had only one test against measurement (Sakano et al., arXiv:1205.3005)."}, "notes": ["The bands, and so the gap, were made self-consistent with spin–orbit coupling, with no atom moved.", "The crystal has an inversion, which with time reversal keeps every level twofold, so no band's spins are split.", "Coordinates of k are in the reciprocal axes of the conventional cell.", "The remaining notes are on the crystal's structure and ground state.", "The gap in r²SCAN is typically 20 to 30% too narrow, by our tests."], "structure": {"cell": {"a": 6.48, "b": 7.035, "c": 8.512, "beta": 128.62}, "sites": [["La", "4e", 0.1473, 0.1443, 0.3708], ["As", "4e", 0.3687, 0.6701, 0.6146], ["O", "4e", 0.086, 0.6762, 0.9774], ["O", "4e", 0.2104, 0.0192, 0.9439], ["O", "4e", 0.3728, 0.6039, 0.816]], "relaxed_in": "r²SCAN", "starting_structure": "a calculated one from the Alexandria database"}, "values": {"r²SCAN_gap_without_the_coupling_eV": 3.95, "r²SCAN_gap_with_the_coupling_eV": 3.96, "valence_top_at": "near k = (0.5, 0.17, 0)", "conduction_bottom_at": "zone-boundary point k = (0.5, 0, 0)", "valence_spin_splitting_meV": 0, "valence_spin_splitting_coefficient_α_eV_Å": 0, "conduction_spin_splitting_meV": 0, "conduction_spin_splitting_coefficient_α_eV_Å": 0}, "ground_state": {"method": "r²SCAN", "program": "dft", "energy_above_hull_meV_per_atom": 0, "magnetic_order": "none"}, "notes_on_the_results": {"notes": ["Without the coupling, neither edge is a threefold level that lies clear of the other bands, so no split-off energy is given."]}, "run_times": {"this_property": ["r²SCAN+SOC single point with band energies (20 atoms, 36 k-points, with a search for the band edges over many further k-points): 33 s on 16 vCPUs (AMD EPYC)."]}}